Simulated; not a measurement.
{"material": "amorphous Ta₅₅Bi₃₅Ti₁₀ oxide", "family": "optical oxide films and glasses", "design": {"base": "Ta", "second": "Ti", "second_percent": 10, "third": "Bi", "third_percent": 35, "fourth": null, "fourth_percent": 0}, "nominal_atomic_percent": {"Bi": 11.29, "O": 67.74, "Ta": 17.74, "Ti": 3.23}, "method": "One cell of this glass, which learned potentials quenched from the melt and DFT then relaxed. One cell's values scatter about the glass's. Springs kept the hot anions from pairing. So fast a quench leaves more disorder than a real glass has, and the composition may really crystallise or unmix. VASP then calculated the cells in r²SCAN+rVV10 at one k-point, without spin. A cell counts as relaxed if no force is over 0.15 eV/Å. A learned potential proposes how the ions follow a strain or a field, and directions in which it slides are pinned. That can leave one cell's modulus a fifth too high. The moduli are Voigt's averages, an upper bound. Neighbours are counted within 1.32 times the cation's usual distance to its three nearest anions, and their means are over the cations. The mean bond length averages each kind of bond's median. The formation energy is from the elements' crystals and molecules, whose runs had their own cutoff and k-meshes, with no correction. The electrons' responses are plain r²SCAN's. The spectrum is of independent electrons on a finer mesh, with the empty bands raised by HSE06's shift. Tauc's line is fitted where α is 30,000 to 200,000 per cm, and no gap is given where it ends well below the cells' lowest transitions. The index is at 633 nm, from ε∞ in a finite field, with that spectrum's dispersion.", "check_against_measurements": {"summary": "Against measurements on dense films and bulk glasses of oxides and oxynitrides, this method's mean error, and its root-mean-square error in a change, were: density 1% low and 5% (45 cases); Young's modulus 18% low and 21% (29 cases); index 1% high and 3% (34 cases); dielectric constant κ 3% low and 37% (76 cases); Tauc gap 13% low and 23% (31 cases, and 1 with no value). Over amorphous materials of all sorts, they were 1% high and 2% for 50 bond lengths, and 1% high and 13% for 53 coordination numbers. No formation energy or thermal conductivity was compared.", "properties": {"density": {"bar": "met", "least_change_taken_as_resolved": "12%"}, "Young's modulus": {"bar": "missed, with an error in a change of 21% (23% among films), against a bar of 11% and 64% for predicting no change", "least_change_taken_as_resolved": "26%"}, "refractive index": {"bar": "missed, with an error in a change of 4.1% among films, against a bar of 3.5% and 19% for predicting no change", "least_change_taken_as_resolved": "7%"}, "dielectric constant κ": {"bar": "missed, with an error in a change of 37% (45% among films), against a bar of 15% and 90% for predicting no change", "least_change_taken_as_resolved": "57%"}, "Tauc gap": {"bar": "missed, with an error in a change of 23%, against a bar of 9% and 39% for predicting no change", "least_change_taken_as_resolved": "26%"}, "mean bond length": {"bar": "missed, with an error in a change of 2.7% among films, against a bar of 2% and 22% for predicting no change", "least_change_taken_as_resolved": "4%"}, "mean coordination number": {"bar": "missed, with an error in a change of 13% (15% among films), against a bar of 10% and 69% for predicting no change", "least_change_taken_as_resolved": "17%"}}}, "atoms_in_the_cell": {"Bi": 11, "O": 65, "Ta": 17, "Ti": 3}, "density_g_per_cm3": 7.847, "youngs_modulus_gpa": 86.053, "mean_coordination": 5.839, "mean_bond_length_angstrom": 2.119, "formation_energy_ev_per_atom": -2.612, "bulk_modulus_gpa": 62.969, "shear_modulus_gpa": 33.82, "failures": [], "structure_from_the_learned_potential": {"cubic_cell_side_angstrom": 11.16, "positions_angstrom": {"Bi": [[6.094, 9.374, 1.323], [3.019, 1.015, 7.543], [7.343, 5.372, 4.077], [10.944, 1.141, 8.651], [7.196, 7.248, 9.18], [3.037, 1.159, 0.338], [10.995, 7.667, 9.321], [10.622, 2.328, 0.936], [3.834, 6.958, 3.816], [3.111, 9.355, 9.905], [2.736, 2.507, 3.418]], "O": [[10.939, 9.435, 10.524], [7.252, 4.039, 9.095], [6.291, 7.656, 0.035], [4.237, 5.34, 2.362], [10.073, 7.687, 4.439], [9.58, 2.846, 8.214], [8.872, 8.435, 9.527], [0.745, 4.478, 2.498], [5.051, 5.132, 10.654], [6.041, 3.895, 4.912], [2.466, 7.675, 6.349], [10.68, 8.244, 7.059], [3.458, 3.261, 9.481], [3.945, 0.746, 2.766], [4.338, 1.388, 5.258], [7.855, 6.985, 5.714], [4.596, 10.836, 8.568], [1.492, 3.156, 7.706], [11.118, 4.908, 9.29], [7.398, 9.574, 6.56], [9.993, 10.711, 3.539], [10.75, 6.137, 0.71], [2.2, 4.943, 0.092], [8.775, 9.642, 1.233], [0.96, 0.105, 6.914], [6.962, 5.337, 1.582], [9.326, 10.796, 8.526], [1.794, 0.86, 4.407], [2.863, 9.361, 3.421], [1.838, 7.641, 0.282], [4.252, 7.8, 8.781], [4.4, 7.86, 1.671], [8.382, 6.002, 10.416], [2.244, 0.366, 9.513], [7.189, 1.264, 5.788], [10.522, 2.123, 3.938], [7.119, 0.85, 8.367], [1.564, 1.885, 1.772], [2.393, 5.574, 8.286], [5.626, 2.103, 10.314], [0.835, 2.626, 10.444], [1.484, 9.001, 8.517], [3.113, 10.24, 6.146], [7.811, 9.135, 3.867], [5.14, 5.323, 7.978], [9.367, 3.861, 11.035], [9.84, 0.791, 10.806], [5.355, 9.801, 4.438], [5.212, 7.572, 6.178], [4.851, 10.665, 0.096], [9.278, 4.294, 2.505], [9.619, 4.976, 5.082], [0.57, 9.658, 4.98], [0.324, 5.874, 6.44], [1.857, 6.959, 2.737], [8.811, 7.136, 2.135], [7.201, 10.294, 10.451], [5.22, 2.669, 7.547], [3.345, 5.242, 5.837], [2.239, 10.379, 0.866], [0.076, 8.925, 2.154], [6.081, 7.11, 3.735], [9.07, 5.975, 7.876], [1.13, 3.745, 4.998], [9.763, 0.626, 6.146]], "Ta": [[8.939, 5.575, 1.055], [3.795, 10.778, 4.333], [9.44, 8.859, 2.974], [11.097, 0.322, 4.825], [9.221, 10.138, 10.593], [1.712, 4.692, 6.573], [5.905, 0.365, 9.72], [1.441, 9.226, 6.592], [5.384, 3.803, 9.131], [8.124, 0.058, 6.979], [5.327, 6.096, 1.029], [9.224, 4.404, 9.109], [10.679, 3.954, 3.874], [3.999, 6.722, 7.318], [9.782, 6.798, 6.096], [1.845, 8.802, 1.812], [1.752, 4.132, 9.609]], "Ti": [[5.777, 2.38, 5.834], [1.277, 5.914, 1.313], [6.623, 8.444, 5.137]]}}, "structure_relaxed_by_dft": {"cubic_cell_side_angstrom": 11.155, "positions_angstrom": {"Bi": [[6.102, 9.361, 1.339], [3.047, 1.011, 7.53], [7.337, 5.401, 4.071], [10.975, 1.139, 8.671], [7.193, 7.255, 9.15], [3.06, 1.159, 0.381], [11.028, 7.63, 9.358], [10.62, 2.322, 0.956], [3.836, 6.952, 3.853], [3.114, 9.383, 9.915], [2.734, 2.552, 3.446]], "O": [[10.962, 9.42, 10.569], [7.256, 4.008, 9.072], [6.291, 7.639, 0.042], [4.24, 5.328, 2.379], [10.043, 7.671, 4.431], [9.594, 2.84, 8.204], [8.898, 8.423, 9.531], [0.736, 4.475, 2.493], [5.074, 5.107, 10.655], [6.027, 3.905, 4.926], [2.476, 7.679, 6.353], [10.686, 8.237, 7.051], [3.46, 3.258, 9.463], [3.922, 0.751, 2.744], [4.301, 1.417, 5.239], [7.833, 6.991, 5.701], [4.6, 10.833, 8.566], [1.49, 3.152, 7.697], [11.12, 4.922, 9.273], [7.383, 9.559, 6.59], [9.984, 10.72, 3.516], [10.744, 6.136, 0.686], [2.208, 4.935, 0.086], [8.764, 9.629, 1.236], [0.947, 0.087, 6.897], [6.955, 5.343, 1.588], [9.332, 10.775, 8.533], [1.787, 0.863, 4.404], [2.868, 9.347, 3.427], [1.834, 7.618, 0.262], [4.28, 7.809, 8.776], [4.353, 7.867, 1.646], [8.369, 5.989, 10.394], [2.235, 0.371, 9.51], [7.166, 1.246, 5.798], [10.506, 2.122, 3.942], [7.135, 0.866, 8.378], [1.555, 1.911, 1.78], [2.391, 5.581, 8.272], [5.634, 2.109, 10.332], [0.834, 2.618, 10.435], [1.481, 8.991, 8.524], [3.112, 10.249, 6.146], [7.811, 9.146, 3.877], [5.138, 5.313, 7.976], [9.365, 3.86, 11.025], [9.859, 0.787, 10.782], [5.351, 9.82, 4.448], [5.209, 7.55, 6.147], [4.844, 10.671, 0.09], [9.281, 4.297, 2.499], [9.593, 4.968, 5.092], [0.553, 9.637, 4.968], [0.321, 5.877, 6.41], [1.858, 6.94, 2.734], [8.815, 7.143, 2.121], [7.2, 10.286, 10.46], [5.201, 2.642, 7.541], [3.346, 5.247, 5.808], [2.246, 10.362, 0.868], [0.095, 8.903, 2.175], [6.076, 7.163, 3.686], [9.046, 5.983, 7.869], [1.146, 3.736, 4.976], [9.751, 0.629, 6.14]], "Ta": [[8.92, 5.577, 1.046], [3.777, 10.783, 4.33], [9.445, 8.867, 2.966], [11.092, 0.313, 4.824], [9.237, 10.119, 10.577], [1.716, 4.699, 6.564], [5.918, 0.37, 9.725], [1.414, 9.221, 6.596], [5.376, 3.79, 9.134], [8.129, 0.053, 6.987], [5.308, 6.104, 1.03], [9.208, 4.394, 9.103], [10.662, 3.955, 3.883], [4.002, 6.724, 7.322], [9.768, 6.797, 6.1], [1.866, 8.771, 1.81], [1.742, 4.122, 9.599]], "Ti": [[5.767, 2.385, 5.82], [1.27, 5.901, 1.308], [6.622, 8.469, 5.135]]}}, "run_times": ["melt and quench on the learned potential PET-MAD-S 1.6 (with VASP's single points, to correct its pressure), 6 runs (96 to 103 atoms): 6,543 to 11,402 s each on 4 vCPUs (AMD EPYC).", "r²SCAN+rVV10 relaxation in VASP, 6 runs (96 to 103 atoms): 313 to 2,387 s each on 16 vCPUs (AMD EPYC, Intel Xeon).", "r²SCAN response to a field in VASP, 4 runs (99 to 103 atoms): 1,036 to 3,373 s each on 16 vCPUs (AMD EPYC, Intel Xeon).", "r²SCAN response to a field in VASP (again, by damped steps, as the Born charges had missed their sum rule), 4 runs (99 to 103 atoms): 3,571 to 5,967 s each on 16 vCPUs (AMD EPYC, Intel Xeon).", "r²SCAN+rVV10 force constants in VASP, 4 runs (99 to 103 atoms): 584 to 1,245 s each on 16 vCPUs (AMD EPYC, Intel Xeon).", "r²SCAN+rVV10 elastic constants in VASP, 5 runs (96 to 102 atoms): 934 to 2,089 s each on 16 vCPUs (AMD EPYC, Intel Xeon).", "HSE06 levels in VASP, 4 runs (99 to 103 atoms): 288 to 445 s each on 16 vCPUs (AMD EPYC, Intel Xeon).", "r²SCAN optical spectrum in VASP, 4 runs (99 to 103 atoms): 638 to 927 s each on 16 vCPUs (AMD EPYC, Intel Xeon).", "r²SCAN+rVV10 elastic constants in VASP, with no result: 1,066 s on 16 vCPUs (AMD EPYC)."]}